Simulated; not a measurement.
{"formula": "HgCd2Te2Se", "space_group": "Cmc2_1", "property": "self-trapping of a carrier as a small polaron", "of": {"carrier": "hole"}, "method": {"name": "r²SCAN+rVV10 supercell at one k-point, searched from several distortions in PBEsol, with the carrier's self-interaction avoided by taking its energy from an orbital of the distorted, neutral cell and its forces from a run with a twentieth of it", "program": "VASP 6.6.1, with our DFT code for the permittivities", "known_error": "In 34 cases in oxides and halides, of which only three were free holes, it agreed with measurement on whether a carrier traps itself."}, "notes": ["A starting distortion around a single atom was calculated for Te and Se, and for no other element.", "The values leave out spin–orbit coupling.", "The remaining notes are on the crystal's structure and ground state.", "Without spin–orbit coupling, a narrow gap in r²SCAN+rVV10 of a compound of Sb, Te, Hg or Tl can be too wide as well as too narrow.", "With spin–orbit coupling a gap in r²SCAN+rVV10 is usually too narrow, so it needn't be nearer the real one than the gap without."], "values": {"trapping_energy_eV": 0.0}, "structure": {"cell": {"a": 13.528, "b": 7.801, "c": 7.404}, "sites": [["Hg", "4a", 0, 0.1631, 0], ["Cd", "8b", 0.158, 0.3232, 0.4751], ["Te", "8b", 0.1656, 0.3336, 0.8561], ["Se", "4a", 0, 0.1575, 0.361]], "relaxed_in": "r²SCAN+rVV10", "starting_structure": "a calculated one from the Alexandria database"}, "ground_state": {"method": "r²SCAN+rVV10", "program": "our DFT code", "energy_above_hull_meV_per_atom": 35, "magnetic_order": "none"}, "notes_on_the_results": {"notes": ["The supercell has 48 atoms, and its images lie 10.8 Å apart. In that cell, at one mean-value k-point, away from Γ, VASP relaxed four starting distortions with PBEsol, in which none bound the hole, and then the likeliest of them with r²SCAN+rVV10. In r²SCAN+rVV10, at that k-point, the undistorted cell's highest filled orbital is 52% on Te, 28% on Se, 11% on Hg and 10% on Cd, counting only what lies within spheres about the atoms.", "No self-trapped hole was found. From the likeliest starting structure it spread too far to count as localised in both functionals, even when the forces that it exerts on the atoms were artificially increased. So the trapping energy is given as 0. A large polaron, wider than the cell, isn't ruled out."]}, "run_times": {"this_property": ["Our DFT code, r²SCAN single point, 2 runs (12 atoms): 14 s (3×3×3 k-mesh) and 35 s (5×5×5 k-mesh) on 4 vCPUs (AMD EPYC).", "Our DFT code, r²SCAN single point with band energies (12 atoms, 72 k-points, bands at 76 k-points): 23 s on 16 vCPUs (AMD EPYC).", "Our DFT code, r²SCAN single point with band energies (12 atoms, 72 k-points, bands at 4 k-points): 23 s on 4 vCPUs (AMD EPYC).", "Our DFT code, r²SCAN DFPT Γ-point phonons, permittivity and Born charges with their ground state (12 atoms, 5×5×5 k-mesh, further k-points of its own for the field's response): 3.7 min on 16 vCPUs (AMD EPYC)."]}}